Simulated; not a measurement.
{"formula": "Cs2RbK3H6", "space_group": "C2/m", "property": "refractive index and optical absorption", "method": {"name": "r²SCAN+rVV10 by independent particles, moved to HSE06's gap, without excitons, local fields, phonons or spin–orbit coupling", "program": "dft", "known_error": "In our tests on 54 crystals with direct gaps over 1.2 eV, it missed the refractive index measured below the gap by 3% on average, while Abbe numbers were about a quarter too high, and absorption near the edge was often only half the measured."}, "notes": ["The onsets share the error of HSE06's gap. In our tests on 150 semiconductors to which it gave 1 to 4 eV, HSE06 missed the measured gap by 0.3 eV on average, and was up to about 1 eV too narrow in ionic ones.", "Coordinates of k are in the reciprocal axes of the conventional cell.", "The remaining notes are on the crystal's structure and ground state.", "The gap in r²SCAN+rVV10 is typically 20 to 30% too narrow, by our tests."], "structure": {"cell": {"a": 18.277, "b": 4.14, "c": 8.404, "beta": 104.25}, "sites": [["Cs", "4i", 0.332, 0, 0.6661], ["Rb", "2a", 0, 0, 0], ["K", "2c", 0, 0, 0.5], ["K", "4i", 0.3351, 0, 0.164], ["H", "4i", 0.1583, 0, 0.6013], ["H", "4i", 0.1688, 0, 0.0656], ["H", "4i", 0.4951, 0, 0.2529]], "relaxed_in": "r²SCAN+rVV10", "starting_structure": "a calculated one from the Alexandria database"}, "values": {"refractive_index_at_long_wavelengths": 1.65, "electronic_permittivity": 2.72, "refractive_index_at_589_nm": 1.7, "birefringence_at_long_wavelengths": 0.003, "birefringence_at_589_nm": 0.003, "abbe_number": 16, "onset_of_direct_absorption_at_1_per_μm_eV": 3.71, "onset_above_band_gap_eV": 0.06, "onset_of_direct_absorption_at_10_per_μm_eV": 4.01, "direct_absorption_at_589_nm_per_μm": 0, "efficiency_of_an_ideal_solar_cell_0.5_μm_thick_by_direct_absorption_percent": 0.5}, "ground_state": {"method": "r²SCAN+rVV10", "program": "dft", "energy_above_hull_meV_per_atom": 17, "magnetic_order": "none"}, "notes_on_the_results": {"notes": ["Every transition is moved up by 0.66 eV, which makes the least direct gap 3.71 eV, as in HSE06. The band gap in HSE06 is 3.65 eV, and without phonons nothing is absorbed between the two.", "The transition across r²SCAN+rVV10's least direct gap, at the zone-boundary point k = (1, 0, 0), is allowed: its Kane energy 2|p|²/m is 1.36 eV, as a mean over polarisations.", "Up to 11 eV, the mean ε₂, smoothed by 0.1 eV, has peaks of 2.9 at 6.7 eV, 2.5 at 8.1 eV and 0.95 at 10.0 eV."]}, "run_times": {"this_property": ["HSE06 single point with band energies (12 atoms, 36 k-points, bands at 5 k-points): 14 s on 16 vCPUs (Intel Xeon).", "r²SCAN+rVV10 single point with independent-particle optics (12 atoms, 60 k-points, 30-point k-mesh for the optics, 87 bands, k·p interpolation between the k-points): 22 s on 4 vCPUs (AMD EPYC).", "r²SCAN+rVV10 single point with independent-particle optics (12 atoms, 60 k-points, 1 k-point for the optics, 25 empty bands): 18 s on 4 vCPUs (AMD EPYC).", "Together these used 6.4 vCPU-minutes."]}}